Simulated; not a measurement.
{"formula": "InGa2AlO6", "space_group": "C2/c", "property": "Bader charges", "method": {"name": "r²SCAN, with Bader's analysis of the density", "program": "our DFT code", "known_error": "In our tests on over 100 crystals, our DFT code's and VASP's mean charges of an element differed by 0.01 e in the median, and by about 0.3 e at most, in perchlorates, where our DFT code's match a calculation with all the electrons."}, "notes": ["A Bader charge is not an oxidation state: in a salt it's usually smaller, and in an alloy it also counts how the atoms share the space.", "Our own script averages the atoms' charges, and gives any maximum of the density on a bond between two like atoms of a non-metal or metalloid to those atoms.", "The remaining notes are on the crystal's structure and ground state.", "The gap in r²SCAN is typically 20 to 30% too narrow, by our tests."], "values": {"mean_charges_e": {"In": 1.97, "Ga": 1.94, "Al": 2.6, "O": -1.41}, "mean_basin_volumes_Å3": {"In": 11.3, "Ga": 8.6, "Al": 3.3, "O": 13.0}}, "structure": {"cell": {"a": 9.428, "b": 8.991, "c": 5.25, "beta": 98.16}, "sites": [["In", "4e", 0, 0.0942, 0.25], ["Ga", "8f", 0.1839, 0.4078, 0.2956], ["Al", "4e", 0, 0.7224, 0.25], ["O", "8f", 0.1054, 0.2638, 0.0769], ["O", "8f", 0.1162, 0.102, 0.6391], ["O", "8f", 0.1315, 0.4135, 0.6269]], "relaxed_in": "r²SCAN", "starting_structure": "a calculated one from the Alexandria database"}, "ground_state": {"method": "r²SCAN", "program": "our DFT code", "energy_above_hull_meV_per_atom": 38, "magnetic_order": "none"}, "run_times": {"this_property": ["Our DFT code, r²SCAN single point with Bader charges (20 atoms, 196 k-points): 12 s on 16 vCPUs (AMD EPYC)."]}}